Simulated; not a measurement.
{"formula": "VRh6Zn", "space_group": "P4/mmm", "property": "orbital make-up of the electronic states", "method": {"name": "r²SCAN, with Löwdin's projections of the states", "program": "our DFT code", "known_error": "In our tests on 61 crystals, our DFT code and VASP agreed within 0.05 eV on a centre and 1 point on a share nine times in ten, but another choice of orbitals often changes a share by 10 to 60% of itself, and typically moves a centre by 0.1 eV, or by 0.3 for an early metal's d and 0.7 for a metal's p."}, "notes": ["Our DFT code projects the states on free atoms' orbitals, made orthogonal by Löwdin's method, and our own script averages over energy, so counts and shares are approximate.", "A shell's centre is the mean energy of the middle 80% of its filled states, over all its element's atoms, and its marks are the means around their 10% and 90% points. Its count includes its share of the bonds, so a formally empty shell has one too.", "In our tests against measurement (in arXiv:1505.05245 and arXiv:2007.11150), r²SCAN put the d states of Zn and Cd 1.6 to 3.2 eV too high.", "Energies are from the Fermi level, and states are counted down to −12 eV, or −17 for V 3d and Zn 3d. A shell may have gaps between its marks, so its centre is a mean and needn't be a level. Weight in a distant band can pull a mark far out, and the centre too.", "Densities of states are of both spins, and are converged to about 5%, except beside narrow peaks and in dips. Those at the Fermi level are averaged over about 0.1 eV, so beside a steep edge they take in its tail.", "The rest of the states lies in shells that aren't named, such as most elements' outer s, or in no orbital, as between the atoms. Most metals' empty p shells aren't projected on, so their neighbours' counts and shares take in part of that weight."], "structure": {"cell": {"a": 3.781, "c": 7.584}, "sites": [["V", "1a", 0, 0, 0], ["Rh", "1c", 0.5, 0.5, 0], ["Rh", "1d", 0.5, 0.5, 0.5], ["Rh", "4i", 0, 0.5, 0.2428], ["Zn", "1b", 0, 0, 0.5]], "relaxed_in": "r²SCAN", "starting_structure": "a calculated one from the Alexandria database"}, "values": {"filled_shells": {"V 3d": {"electrons_per_atom": 3.7, "centre_eV": -2.4, "lower_mark_eV": -5.0, "upper_mark_eV": -0.5}, "Rh 4d": {"electrons_per_atom": 8.3, "centre_eV": -2.87, "lower_mark_eV": -5.1, "upper_mark_eV": -0.7}, "Zn 3d": {"electrons_per_atom": 10.0, "centre_eV": -7.06, "lower_mark_eV": -7.2, "upper_mark_eV": -6.2}}, "states_at_the_fermi_level_per_eV_per_atom": 1.06, "mean_states_per_eV_per_atom_in_ranges_from_the_fermi_level": {"−1.5 to 0 eV": 1.25, "−0.3 to 0 eV": 0.92, "0 to 0.3 eV": 0.84, "0 to 1.5 eV": 0.9}, "shares_at_the_fermi_level_percent": {"Rh 4d": 72, "V 3d": 13, "the rest": 14}, "states_at_the_fermi_level_per_eV_per_atom_of_its_element": {"V 3d": 1.14, "Rh 4d": 1.02, "Zn 3d": 0.04}}, "ground_state": {"method": "r²SCAN", "program": "our DFT code", "energy_above_hull_meV_per_atom": 28, "magnetic_order": "none"}, "notes_on_the_results": {"notes": ["Within 1.5 eV of the Fermi level the density of states, per eV and atom and averaged over about 0.1 eV, is highest (1.60) at −0.95 eV. Within 1.5 eV of the Fermi level it is lowest (0.65) at +0.30 eV."]}, "run_times": {"this_property": ["Our DFT code, r²SCAN single point with density of states (8 atoms, 405 k-points, 2,601-point k-mesh for the density of states): 61 s on 4 vCPUs (Intel Xeon)."]}}